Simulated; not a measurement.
{"formula": "Sr3Pd2Ga4", "space_group": "C2/m", "property": "orbital make-up of the electronic states", "method": {"name": "r²SCAN, with Löwdin's projections of the states", "program": "our DFT code", "known_error": "In our tests on 61 crystals, our DFT code and VASP agreed within 0.05 eV on a centre and 1 point on a share nine times in ten, but another choice of orbitals often changes a share by 10 to 60% of itself, and typically moves a centre by 0.1 eV, or by 0.3 for an early metal's d and 0.7 for a metal's p."}, "notes": ["Our DFT code projects the states on free atoms' orbitals, made orthogonal by Löwdin's method, and our own script averages over energy, so counts and shares are approximate.", "A shell's centre is the mean energy of the middle 80% of its filled states, over all its element's atoms, and its marks are the means around their 10% and 90% points. Its count includes its share of the bonds, so a formally empty shell has one too.", "Energies are from the Fermi level, and states are counted down to −12 eV, or −17 for Ga 4s and Ga 4p. A shell may have gaps between its marks, so its centre is a mean and needn't be a level. Weight in a distant band can pull a mark far out, and the centre too.", "Densities of states are of both spins, and are converged to about 5%, except beside narrow peaks and in dips. Those at the Fermi level are averaged over about 0.1 eV, so beside a steep edge they take in its tail.", "The rest of the states lies in shells that aren't named, such as most elements' outer s, or in no orbital, as between the atoms. Most metals' empty p shells aren't projected on, so their neighbours' counts and shares take in part of that weight.", "The empty d shell of Sr is projected on for the shares, and not for the counts.", "The d shell of Sr is wide enough to take in part of the neighbours' states, so its weight at the Fermi level can be too high."], "structure": {"cell": {"a": 11.827, "b": 4.337, "c": 8.862, "beta": 100.45}, "sites": [["Sr", "2a", 0, 0, 0], ["Sr", "4i", 0.3282, 0, 0.3374], ["Pd", "4i", 0.3888, 0, 0.7228], ["Ga", "4i", 0.0511, 0, 0.3828], ["Ga", "4i", 0.2751, 0, 0.9404]], "relaxed_in": "r²SCAN", "starting_structure": "a calculated one from the Alexandria database"}, "values": {"filled_shells": {"Pd 4d": {"electrons_per_atom": 9.5, "centre_eV": -2.98, "lower_mark_eV": -3.8, "upper_mark_eV": -2.2}, "Ga 4s": {"electrons_per_atom": 1.3, "centre_eV": -6.22, "lower_mark_eV": -8.0, "upper_mark_eV": -2.0}, "Ga 4p": {"electrons_per_atom": 2.5, "centre_eV": -1.98, "lower_mark_eV": -5.3, "upper_mark_eV": -0.3}}, "states_at_the_fermi_level_per_eV_per_atom": 0.56, "mean_states_per_eV_per_atom_in_ranges_from_the_fermi_level": {"−1.5 to 0 eV": 0.52, "−0.3 to 0 eV": 0.59, "0 to 0.3 eV": 0.51, "0 to 1.5 eV": 0.52}, "shares_at_the_fermi_level_percent": {"Ga 4p": 58, "Sr 4d": 24, "Pd 4d": 9, "Ga 4s": 3, "the rest": 6}, "states_at_the_fermi_level_per_eV_per_atom_of_its_element": {"Sr 4d": 0.4, "Pd 4d": 0.22, "Ga 4s": 0.039, "Ga 4p": 0.73}}, "ground_state": {"method": "r²SCAN", "program": "our DFT code", "energy_above_hull_meV_per_atom": 46, "magnetic_order": "none"}, "notes_on_the_results": {"notes": ["Within 1.5 eV of the Fermi level the density of states, per eV and atom and averaged over about 0.1 eV, is highest (0.64) at +0.45 eV. It stays above half of that from −1.73 to +1.43 eV, which reaches beyond those 1.5 eV. Within 1.5 eV of the Fermi level it is lowest (0.32) at +1.45 eV."]}, "run_times": {"this_property": ["Our DFT code, r²SCAN single point with density of states, 2 runs (9 atoms, 324 k-points, 2,048-point k-mesh for the density of states): 44 to 47 s each on 16 vCPUs (AMD EPYC).", "Of these, the runs added for the analysis of the shells (methods run: r²SCAN) used 13 vCPU-minutes.", "Of these, the runs added for the analysis of the Fermi level (methods run: r²SCAN) used 12 vCPU-minutes.", "A calculation may also rest on runs that weren't added for it."]}}